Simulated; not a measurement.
{"formula": "CaMg2BiP", "space_group": "P3m1", "property": "Bader charges", "method": {"name": "r²SCAN+rVV10, with Bader's analysis of the density", "program": "our DFT code", "known_error": "In our tests on over 100 crystals, our DFT code's and VASP's mean charges of an element differed by 0.01 e in the median, and by about 0.3 e at most, in perchlorates, where our DFT code's match a calculation with all the electrons."}, "notes": ["A Bader charge is not an oxidation state: in a salt it's usually smaller, and in an alloy it also counts how the atoms share the space.", "Our own script averages the atoms' charges, and gives any maximum of the density on a bond between two like atoms of a non-metal or metalloid to those atoms.", "The values leave out spin–orbit coupling.", "The remaining notes are on the crystal's structure and ground state.", "Without spin–orbit coupling, the gap in r²SCAN+rVV10 of a compound of Pb, Bi or Po can be far wider than the real one, as it is in PbTe and Bi₂Te₃.", "With spin–orbit coupling a gap in r²SCAN+rVV10 is usually too narrow, so it needn't be nearer the real one than the gap without."], "structure": {"cell": {"a": 4.475, "c": 7.311}, "sites": [["Ca", "1a", 0, 0, 0], ["Mg", "1b", "1/3", "2/3", 0.3309], ["Mg", "1c", "2/3", "1/3", 0.5899], ["Bi", "1b", "1/3", "2/3", 0.7403], ["P", "1c", "2/3", "1/3", 0.2336]], "relaxed_in": "r²SCAN+rVV10", "starting_structure": "a calculated one from the Open Quantum Materials Database"}, "values": {"mean_charges_e": {"Ca": 1.44, "Mg": 1.57, "Bi": -2.22, "P": -2.37}, "mean_basin_volumes_Å3": {"Ca": 14.9, "Mg": 7.2, "Bi": 53.2, "P": 44.3}}, "ground_state": {"method": "r²SCAN+rVV10", "program": "our DFT code", "energy_above_hull_meV_per_atom": 65, "magnetic_order": "none"}, "run_times": {"this_property": ["Our DFT code, r²SCAN+rVV10 single point with Bader charges (5 atoms, 375 k-points): 12 s on 4 vCPUs (AMD EPYC)."]}}